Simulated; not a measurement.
{"formula": "FeNi5Rh4", "space_group": "C2/m", "property": "magnetocrystalline anisotropy and orbital moments", "method": {"name": "r²SCAN with spin–orbit coupling, in the projected form, by second variation, summed by tetrahedra", "program": "dft", "known_error": "On 20 ferromagnetic metals in our tests, given their measured structures and orders, it had the measured easy direction for 16 and the anisotropy constant within a factor of two for 10, but another order can reverse its sign. r²SCAN has no unique form for spins that can tilt. On 60 random magnets with small cells, in the DFT code but with smearing, older PAW data and coarser k-meshes, the spin–orbit part in its multicollinear form, which we trust less, differed from the projected form's by a median of 21%, and had the other sign for 6. In the projected form, second variation came within 10% of self-consistent runs for 56 of the 58 of those that had both."}, "notes": ["The anisotropy field is 2K/M, the magnetic hardness is √(K/μ₀M²), and the bound on the energy product is for a coercivity as large as that field.", "The anisotropy is for 0 K, and includes the dipolar energy. We haven't tested the orbital moments against measurements.", "An element's sites are numbered as they come in the structure.", "The remaining notes are on the crystal's structure and ground state.", "r²SCAN puts the magnetic metals Cr, Fe and Co too low in energy beside many of their compounds, so one that has been made can seem unstable, most of all where that element is among its competing phases.", "r²SCAN can give a metal moments that are too large, or that the real one lacks, and can choose the wrong order."], "caution": "The crystal's structure or ground state is in some doubt; see the notes after the results.", "values": {"anisotropy_constant_MJ_per_m3": 1.08, "anisotropy_energy_meV_per_magnetic_atom": 0.14, "easy_axis": "[0.17 0 1]", "hard_axis": "[1 0 −0.59]", "direction_is_clear_of_the_k_point_error": true, "anisotropy_field_T": 2.7, "magnetic_hardness_parameter": 1.14, "bound_on_the_energy_product_kJ_per_m3": 205, "spin_magnetisation_T": 1.02, "orbital_moments_μB": {"spins along [0.17 0 1]": {"Fe": 0.057, "Ni1": 0.049, "Ni2": 0.07, "Ni3": 0.055, "Rh1": 0.056, "Rh2": 0.057}, "spins along b": {"Fe": 0.057, "Ni1": 0.063, "Ni2": 0.062, "Ni3": 0.048, "Rh1": 0.063, "Rh2": 0.058}}}, "structure": {"cell": {"a": 13.241, "b": 3.658, "c": 5.171, "beta": 102.55}, "sites": [["Fe", "2a", 0, 0, 0], ["Ni", "2c", 0, 0, 0.5], ["Ni", "4i", 0.2002, 0, 0.5984], ["Ni", "4i", 0.4004, 0, 0.2075], ["Rh", "4i", 0.1997, 0, 0.0994], ["Rh", "4i", 0.4032, 0, 0.6949]], "relaxed_in": "r²SCAN", "starting_structure": "a calculated one from the Alexandria database"}, "ground_state": {"method": "r²SCAN", "program": "dft", "energy_above_hull_meV_per_atom": 35, "magnetic_order": "ferromagnetic"}, "notes_on_the_results": {"notes": ["Spin–orbit coupling is added to the collinear state by second variation. In r²SCAN the spin moments within atomic spheres are Fe 3.26, Ni1 0.91, Ni2 0.97, Ni3 0.91, Rh1 0.84, Rh2 0.81 μB. The magnetic atoms are taken to be those of Fe, Ni1, Ni2 and Ni3.", "The easiest direction is [0.17 0 1]. Spins along b cost 0.137 meV per magnetic atom more, and along [1 0 −0.59], the hardest, 0.185. The barrier between the first two is K = 1.08 MJ/m³, to within about 0.06 from the k-points and how they are summed.", "In meV per magnetic atom, the energy along b less that along [0.17 0 1] is made of +0.136 from spin–orbit coupling in second variation with smearing, +0.002 from removing the smearing and −0.001 from the dipolar fields between the atoms (without a sample's shape). Half the change in each element's spin–orbit energy is Fe −0.007, Ni −0.097, Rh +0.239. That splits what two elements cause together equally between them, and would add up to the first part if second order were exact.", "Orbital moments are means over a site's atoms, projected on orthogonalised (Löwdin) atomic orbitals, in second variation, and positive where parallel to the atom's spin.", "The dipolar part is summed over the spin density of the run without spin–orbit coupling. It leaves out each atom's field on itself, taking an atom to be all the points that lie nearest to it.", "In its projected form, r²SCAN sees the spin density only along the direction that is being tested, so a tilt of the spins away from that direction has no exchange field.", "The finest k-mesh has 2,688 points. The directions' energies are summed on it by tetrahedra, which have no smearing but converge more slowly with the k-mesh. The density, the spin and orbital moments and the elements' shares have a Gaussian smearing of 0.1 eV. The PAW data and the cutoff, of 561 eV, are the defaults of the DFT code.", "The remaining notes are on the crystal's structure and ground state.", "The ground state leaves out spin–orbit coupling, which is strong on Rh, and can change or remove the moments, and with them the order and any gap."]}, "run_times": {"this_property": ["r²SCAN single point (10 atoms, 336 k-points, spin-polarised): 41 s on 8 vCPUs (Intel Xeon).", "NumPy and SciPy, dipolar sum over the spin density: 5 s on 8 vCPUs (Intel Xeon).", "r²SCAN single point with force-theorem magnetic anisotropy, continued from the converged state (10 atoms, 336 k-points, 2,688-point k-mesh for the non-self-consistent bands, spin-polarised): 6.2 min on 8 vCPUs (Intel Xeon).", "Together these used 55 vCPU-minutes."]}}